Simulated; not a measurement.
{"formula": "Y2Co2Sn", "space_group": "C2/c", "property": "electric field gradients and quadrupole couplings", "method": {"name": "r²SCAN", "program": "dft", "known_error": "In our tests on 74 crystals, none a known magnet or with a U, 83 quadrupole couplings lay typically 10% from the measured ones, but small ones can be far off, and in four salts with nearly degenerate d orbitals Fe's Mössbauer splittings were mostly 1.6 to 3 times too large."}, "notes": ["The gradients are for atoms at rest. Vzz is the tensor's principal value of largest size. A coupling is the size of eQVzz/h, for the isotope's tabulated quadrupole moment Q (Stone, IAEA, INDC(NDS)-0833, 2021).", "Spin–orbit coupling is left out, which can move the gradients at and beside Sn. In our tests it moved some heavy elements' by next to nothing, and Bi's in Bi₂Se₃ by over half.", "The gradients are those of the magnetic state, whose order, uneven filling of the orbitals or slight distortion can give a site a gradient or an asymmetry that the structure's symmetry forbids. Where it makes a site's atoms differ, the largest is given. An NQR line leaves out the hyperfine field of that order, which would split it.", "The remaining notes are on the crystal's structure and ground state.", "r²SCAN puts the magnetic metals Cr, Fe and Co too low in energy beside many of their compounds, so one that has been made can seem unstable, most of all where that element is among its competing phases.", "r²SCAN can give a metal moments that are too large, or that the real one lacks, and can choose the wrong order."], "caution": "Some of these results are doubtful; see the notes after them.", "structure": {"cell": {"a": 9.717, "b": 5.559, "c": 7.734, "beta": 103.95}, "sites": [["Y", "8f", 0.1493, 0.1422, 0.1488], ["Co", "8f", 0.1517, 0.3489, 0.4996], ["Sn", "4e", 0, 0.6429, 0.25]], "relaxed_in": "r²SCAN", "starting_structure": "a calculated one from the Alexandria database"}, "values": {"sites": {"Y": {"Vzz_1e21_V_per_m2": 4.88, "asymmetry": 0.93}, "Co": {"Vzz_1e21_V_per_m2": 2.76, "asymmetry": 0.73, "Vzz_axis": "towards a neighbouring Co", "isotope": "59Co", "quadrupole_coupling_size_MHz": 28.1, "highest_NQR_line_MHz": 5.68}, "Sn": {"Vzz_1e21_V_per_m2": -5.87, "asymmetry": 0.06}}}, "ground_state": {"method": "r²SCAN", "program": "dft", "energy_above_hull_meV_per_atom": 136, "magnetic_order": "antiferromagnetic"}, "notes_on_the_results": {"notes": ["By Löwdin's projections, Co's d orbitals hold 7.87 electrons, and dxy + dx²−y² − (dxz + dyz)/2 − dz² is +0.20, with z along the axis of Vzz. These counts move charge from anions to cations, so they compare only between sites with like neighbours, and to about 0.03 electron. A positive imbalance makes Vzz more positive, but uneven p orbitals, which aren't counted, often outweigh it.", "At Y and Sn, a coarser mesh of k-points may change the gradient by up to a quarter, or by 0.04 × 10²¹ V/m² where it is small.", "Where the asymmetry is near 1, Vzz's sign and axis say little."]}, "run_times": {"this_property": ["r²SCAN single point with electric field gradients, 2 runs (10 atoms, spin-polarised): 5.4 min (1,008 k-points) and 7.8 min (1,920 k-points) on 16 vCPUs (Intel Xeon).", "r²SCAN single point (10 atoms, 450 k-points, spin-polarised): 2.1 min on 16 vCPUs (Intel Xeon).", "Together these used 4.1 vCPU-hours."]}}